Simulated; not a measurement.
{"material": "amorphous Zr₃₈Hf₃₇Ti₂₅ oxide", "family": "amorphous high-κ oxides", "design": {"base": "Ti", "second": "Hf", "second_percent": 37, "third": "Zr", "third_percent": 38, "fourth": null, "fourth_percent": 0, "nitrogen": 0}, "nominal_atomic_percent": {"Hf": 12.33, "O": 66.67, "Ti": 8.33, "Zr": 12.67}, "method": "One cell of this glass, which learned potentials quenched from the melt and DFT then relaxed. One cell's values scatter about the glass's. Springs kept the hot anions from pairing. So fast a quench leaves more disorder than a real glass has, and the composition may really crystallise or unmix. VASP then calculated the cells in r²SCAN+rVV10 at one k-point, without spin. A cell counts as relaxed if no force is over 0.15 eV/Å. A learned potential proposes how the ions follow a strain or a field, and directions in which it slides are pinned. That can leave one cell's modulus a fifth too high. The moduli are Voigt's averages, an upper bound. Neighbours are counted within 1.32 times the cation's usual distance to its three nearest anions, and their means are over the cations. The mean bond length averages each kind of bond's median. The formation energy is from the elements' crystals and molecules, whose runs had their own cutoff and k-meshes, with no correction. The electrons' responses are plain r²SCAN's. The spectrum is of independent electrons on a finer mesh, with the empty bands raised by HSE06's shift. Tauc's line is fitted where α is 30,000 to 200,000 per cm, and no gap is given where it ends well below the cells' lowest transitions. The index is at 633 nm, from ε∞ in a finite field, with that spectrum's dispersion.", "check_against_measurements": {"summary": "Against measurements on dense films and bulk glasses of oxides and oxynitrides, this method's mean error, and its root-mean-square error in a change, were: density 1% low and 5% (45 cases); Young's modulus 18% low and 21% (29 cases); index 1% high and 3% (34 cases); dielectric constant κ 3% low and 37% (76 cases); Tauc gap 13% low and 23% (31 cases, and 1 with no value). Over amorphous materials of all sorts, they were 1% high and 2% for 50 bond lengths, and 1% high and 13% for 53 coordination numbers. No formation energy or thermal conductivity was compared.", "properties": {"density": {"bar": "met", "least_change_taken_as_resolved": "12%"}, "Young's modulus": {"bar": "missed, with an error in a change of 21% (23% among films), against a bar of 11% and 64% for predicting no change", "least_change_taken_as_resolved": "26%"}, "refractive index": {"bar": "missed, with an error in a change of 4.1% among films, against a bar of 3.5% and 19% for predicting no change", "least_change_taken_as_resolved": "7%"}, "dielectric constant κ": {"bar": "missed, with an error in a change of 37% (45% among films), against a bar of 15% and 90% for predicting no change", "least_change_taken_as_resolved": "57%"}, "Tauc gap": {"bar": "missed, with an error in a change of 23%, against a bar of 9% and 39% for predicting no change", "least_change_taken_as_resolved": "26%"}, "mean bond length": {"bar": "missed, with an error in a change of 2.7% among films, against a bar of 2% and 22% for predicting no change", "least_change_taken_as_resolved": "4%"}, "mean coordination number": {"bar": "missed, with an error in a change of 13% (15% among films), against a bar of 10% and 69% for predicting no change", "least_change_taken_as_resolved": "17%"}}}, "known_limit": "In the comparison with measurements, five of nine films with much La or Zr had a calculated κ of 1.6 to 1.8 times the measured one, though two of LaLuO₃ had a third too little. So a rise in κ that comes from adding either may not be real.", "atoms_in_the_cell": {"Hf": 12, "O": 66, "Ti": 9, "Zr": 12}, "density_g_per_cm3": 6.635, "youngs_modulus_gpa": 134.575, "mean_coordination": 6.424, "mean_bond_length_angstrom": 2.08, "formation_energy_ev_per_atom": -3.596, "bulk_modulus_gpa": 132.014, "shear_modulus_gpa": 50.588, "failures": [], "structure_from_the_learned_potential": {"cubic_cell_side_angstrom": 10.589, "positions_angstrom": {"Hf": [[0.588, 5.728, 0.212], [1.946, 8.878, 1.073], [6.903, 1.327, 8.023], [4.689, 8.546, 2.898], [7.606, 9.615, 2.149], [2.316, 6.0, 3.085], [9.192, 4.079, 3.349], [1.246, 8.644, 8.483], [5.096, 0.298, 0.146], [1.604, 3.025, 4.671], [8.641, 2.006, 0.188], [5.059, 8.756, 8.383]], "O": [[2.408, 2.155, 0.258], [7.59, 2.862, 4.476], [2.031, 9.563, 6.823], [6.422, 4.884, 8.125], [5.63, 4.809, 5.218], [10.276, 2.896, 9.883], [7.247, 6.414, 6.341], [7.341, 2.826, 9.381], [9.69, 9.986, 4.991], [1.119, 9.89, 2.825], [5.919, 2.799, 6.933], [10.234, 2.422, 4.147], [1.667, 0.879, 5.117], [3.288, 5.804, 6.398], [1.429, 10.088, 10.033], [7.581, 8.29, 7.951], [9.935, 8.979, 8.444], [3.466, 7.621, 1.505], [6.955, 5.646, 0.095], [3.291, 7.713, 8.005], [3.926, 9.55, 9.843], [9.088, 5.001, 7.701], [5.254, 8.485, 6.316], [1.805, 4.699, 1.523], [8.194, 2.993, 1.875], [9.737, 5.258, 1.733], [8.709, 2.36, 6.9], [1.065, 4.828, 9.031], [1.063, 6.838, 7.395], [4.858, 1.752, 1.485], [2.498, 2.075, 3.006], [0.874, 3.975, 6.42], [0.641, 4.918, 3.965], [10.251, 0.924, 0.788], [5.718, 7.238, 9.364], [9.302, 6.366, 10.115], [5.785, 9.392, 1.427], [8.865, 8.122, 2.776], [1.245, 7.557, 10.219], [8.653, 0.646, 9.056], [3.445, 10.135, 1.96], [4.093, 6.928, 4.084], [9.047, 4.823, 5.206], [4.807, 4.1, 0.019], [5.109, 1.706, 9.187], [3.636, 9.521, 4.491], [5.423, 3.671, 2.884], [4.329, 0.281, 6.918], [7.165, 0.753, 0.952], [3.208, 5.987, 9.918], [7.958, 0.556, 3.369], [7.506, 5.372, 3.113], [4.068, 5.329, 2.126], [1.25, 1.545, 8.075], [7.122, 0.07, 6.235], [1.474, 7.305, 4.724], [3.091, 4.378, 4.334], [6.405, 10.165, 9.126], [5.245, 0.989, 4.134], [3.798, 4.147, 8.043], [0.944, 7.359, 2.164], [3.12, 2.549, 6.063], [9.476, 7.473, 5.398], [8.209, 8.666, 0.353], [6.469, 8.968, 4.049], [5.996, 6.981, 2.128]], "Ti": [[5.371, 3.545, 8.966], [0.993, 1.354, 10.171], [2.455, 0.844, 6.815], [5.352, 10.406, 5.447], [2.554, 0.286, 3.458], [4.106, 4.128, 6.09], [2.61, 5.696, 8.293], [5.618, 5.402, 3.403], [8.404, 9.434, 9.269]], "Zr": [[3.195, 7.823, 5.915], [7.577, 8.203, 5.844], [7.695, 6.277, 8.766], [8.189, 6.517, 1.392], [7.384, 4.248, 6.275], [8.856, 1.216, 5.076], [10.5, 8.519, 3.897], [4.922, 6.21, 0.386], [0.101, 5.876, 5.835], [3.543, 3.323, 1.579], [6.524, 2.012, 2.767], [10.309, 3.381, 7.96]]}}, "structure_relaxed_by_dft": {"cubic_cell_side_angstrom": 10.573, "positions_angstrom": {"Hf": [[0.579, 5.742, 0.233], [1.965, 8.874, 1.037], [6.867, 1.318, 8.005], [4.689, 8.534, 2.89], [7.594, 9.607, 2.143], [2.315, 5.998, 3.066], [9.183, 4.077, 3.353], [1.245, 8.635, 8.454], [5.075, 0.293, 0.164], [1.595, 3.018, 4.663], [8.618, 2.008, 0.184], [5.036, 8.748, 8.375]], "O": [[2.4, 2.133, 0.271], [7.58, 2.858, 4.478], [2.049, 9.555, 6.801], [6.419, 4.861, 8.124], [5.622, 4.802, 5.222], [10.261, 2.899, 9.885], [7.245, 6.402, 6.329], [7.312, 2.808, 9.37], [9.679, 9.968, 4.973], [1.132, 9.862, 2.796], [5.89, 2.794, 6.925], [10.22, 2.418, 4.144], [1.665, 0.877, 5.111], [3.256, 5.786, 6.378], [1.423, 10.08, 9.999], [7.564, 8.283, 7.934], [9.919, 8.973, 8.408], [3.458, 7.6, 1.518], [6.944, 5.626, 0.105], [3.289, 7.701, 7.985], [3.897, 9.503, 9.865], [9.074, 4.999, 7.705], [5.245, 8.47, 6.309], [1.815, 4.698, 1.509], [8.189, 2.991, 1.875], [9.725, 5.247, 1.737], [8.683, 2.362, 6.904], [1.05, 4.838, 9.023], [1.068, 6.848, 7.368], [4.857, 1.754, 1.492], [2.492, 2.069, 3.006], [0.877, 3.962, 6.413], [0.644, 4.9, 3.952], [10.213, 0.898, 0.779], [5.712, 7.23, 9.35], [9.289, 6.367, 10.106], [5.779, 9.37, 1.416], [8.85, 8.116, 2.759], [1.263, 7.551, 10.178], [8.63, 0.648, 9.034], [3.455, 10.131, 1.951], [4.101, 6.916, 4.08], [9.045, 4.812, 5.212], [4.792, 4.093, 0.025], [5.083, 1.7, 9.184], [3.63, 9.505, 4.48], [5.421, 3.675, 2.889], [4.348, 0.267, 6.931], [7.147, 0.757, 0.955], [3.219, 5.982, 9.893], [7.95, 0.559, 3.365], [7.501, 5.366, 3.127], [4.068, 5.33, 2.128], [1.253, 1.543, 8.063], [7.111, 0.072, 6.225], [1.479, 7.293, 4.694], [3.091, 4.373, 4.314], [6.38, 10.15, 9.121], [5.23, 0.986, 4.125], [3.788, 4.141, 8.03], [0.937, 7.333, 2.117], [3.126, 2.531, 6.049], [9.465, 7.453, 5.367], [8.193, 8.664, 0.345], [6.453, 8.967, 4.047], [5.999, 6.981, 2.135]], "Ti": [[5.355, 3.529, 8.96], [0.982, 1.35, 10.158], [2.465, 0.843, 6.817], [5.347, 10.384, 5.433], [2.548, 0.281, 3.452], [4.098, 4.115, 6.081], [2.596, 5.68, 8.275], [5.608, 5.401, 3.41], [8.395, 9.425, 9.246]], "Zr": [[3.194, 7.801, 5.895], [7.573, 8.194, 5.836], [7.674, 6.272, 8.768], [8.173, 6.506, 1.406], [7.382, 4.241, 6.276], [8.84, 1.214, 5.078], [10.487, 8.503, 3.873], [4.914, 6.202, 0.39], [0.111, 5.867, 5.817], [3.546, 3.322, 1.6], [6.521, 2.015, 2.767], [10.289, 3.388, 7.958]]}}, "run_times": ["melt and quench on the learned potential PET-MAD-S 1.6 (with VASP's single points, to correct its pressure), 6 runs (99 to 102 atoms): 7,710 to 10,504 s each on 4 vCPUs (AMD EPYC).", "r²SCAN+rVV10 relaxation in VASP, 6 runs (99 to 102 atoms): 421 to 2,692 s each on 16 vCPUs (AMD EPYC, Intel Xeon).", "r²SCAN response to a field in VASP, 4 runs (99 to 102 atoms): 1,242 to 2,756 s each on 16 vCPUs (AMD EPYC, Intel Xeon).", "r²SCAN+rVV10 force constants in VASP, 4 runs (99 to 102 atoms): 619 to 1,038 s each on 16 vCPUs (AMD EPYC, Intel Xeon).", "r²SCAN+rVV10 elastic constants in VASP, 6 runs (99 to 102 atoms): 1,069 to 2,001 s each on 16 vCPUs (AMD EPYC, Intel Xeon).", "HSE06 levels in VASP, 4 runs (99 to 102 atoms): 173 to 377 s each on 16 vCPUs (AMD EPYC, Intel Xeon).", "r²SCAN optical spectrum in VASP, 4 runs (99 to 102 atoms): 837 to 1,897 s each on 16 vCPUs (AMD EPYC, Intel Xeon)."]}